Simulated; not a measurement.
{"formula": "TiTa8", "space_group": "I4/mmm", "property": "Bader charges", "method": {"name": "r²SCAN, with Bader's analysis of the density", "program": "our DFT code", "known_error": "In our tests on over 100 crystals, our DFT code's and VASP's mean charges of an element differed by 0.01 e in the median, and by about 0.3 e at most, in perchlorates, where our DFT code's match a calculation with all the electrons."}, "notes": ["Sites are numbered by element in the order of the structure's list, and are given only where an element's atoms differ by 0.05 e or more.", "A Bader charge is not an oxidation state: in a salt it's usually smaller, and in an alloy it also counts how the atoms share the space.", "Our own script averages the atoms' charges, and gives any maximum of the density on a bond between two like atoms of a non-metal or metalloid to those atoms.", "Electrons between the atoms, as in an electride, count as an atom's unless the density has a maximum there.", "The values leave out spin–orbit coupling.", "The remaining notes are on the crystal's structure and ground state.", "r²SCAN can give a metal moments that are too large, or that the real one lacks, and can choose the wrong order."], "caution": "The crystal's structure or ground state is in some doubt; see the notes after the results.", "structure": {"cell": {"a": 9.873, "c": 3.312}, "sites": [["Ti", "2a", 0, 0, 0], ["Ta", "8h", 0.3328, 0.3328, 0], ["Ta", "8i", 0.3325, 0, 0]], "relaxed_in": "r²SCAN", "starting_structure": "a calculated one from the Alexandria database"}, "values": {"mean_charges_e": {"Ti": 0.98, "Ta": -0.12}, "charges_of_unlike_sites_e": {"Ta1": -0.18, "Ta2": -0.07}, "mean_basin_volumes_Å3": {"Ti": 11.6, "Ta": 18.7}}, "ground_state": {"method": "r²SCAN", "program": "our DFT code", "energy_above_hull_meV_per_atom": 38, "magnetic_order": "antiferromagnetic", "kind_of_order_is_decided_in_this_method": false}, "notes_on_the_results": {"notes": ["The remaining notes are on the crystal's structure and ground state.", "The magnetic order is undecided, since the lowest states are too close to rank with confidence."]}, "run_times": {"this_property": ["Our DFT code, r²SCAN single point with Bader charges (18 atoms, 324 k-points, spin-polarised): 1.9 min on 16 vCPUs (AMD EPYC)."]}}